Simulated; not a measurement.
{"formula": "Ag2W2O7", "space_group": "P-1", "property": "surface energy and band edges", "of": {"face": "(0 1 1)", "termination": "Ag, with O at 0.36 Å beneath it as cut"}, "method": {"name": "r²SCAN on a slab, with HSE06 for the band edges that are marked so", "program": "dft", "known_error": "In our tests on ten faces, ionisation energies were on average 0.4 eV off in HSE06 and 0.8 in r²SCAN, and up to 1.1 and 1.7 too low (MgO), and seven faces' affinities 0.3 and 0.4 eV off on average, and up to 0.9 and 1.2; the surface energy is untested."}, "notes": ["The cut breaks 11.6 Ag–O (2.20 to 2.37 Å) bonds per nm², besides 7.7 Ag–O (2.79 to 2.96 Å) contacts, for the two new faces together.", "The slab is bare and stoichiometric. A learned potential (PET-OMat) chose its cut and starting positions, from which r²SCAN relaxed it, with its middle held. A reconstruction may have been missed.", "The values leave out spin–orbit coupling.", "The remaining notes are on the crystal's structure and ground state.", "r²SCAN puts Cu's and Ag's filled d levels too high, so such a compound's gap is typically 0.8 to 1.5 eV too narrow, and can close."], "caution": "Some of these results are doubtful; see the notes after them.", "structure": {"cell": {"a": 6.014, "b": 7.084, "c": 7.605, "alpha": 72.55, "beta": 85.53, "gamma": 76.52}, "sites": [["Ag", "2i", 0.2212, 0.2132, 0.2452], ["Ag", "2i", 0.2237, 0.835, 0.539], ["W", "2i", 0.2321, 0.2465, 0.7239], ["W", "2i", 0.2254, 0.7906, 0.046], ["O", "2i", 0.0733, 0.7865, 0.2954], ["O", "2i", 0.1075, 0.1426, 1.0018], ["O", "2i", 0.1654, 0.5052, 0.6983], ["O", "2i", 0.2771, 0.5361, 0.0686], ["O", "2i", 0.2987, 0.9016, 0.8046], ["O", "2i", 0.3424, 0.2271, 0.5051], ["O", "2i", 0.482, 0.816, 0.1536]], "relaxed_in": "r²SCAN", "starting_structure": "a measured one from the Crystallography Open Database", "slab": {"atoms": 66, "thickness_A": 17.4, "surface_cell": {"a": 6.01, "b": 8.7, "gamma": 83.0}}}, "values": {"surface_energy_J_per_m2": 0.48, "ionisation_energy_eV": 5.85, "electron_affinity_eV": 4.04, "ionisation_energy_hse06_eV": 6.59, "electron_affinity_hse06_eV": 3.72, "gap_at_face_eV": 1.81, "tensile_surface_stress_averaged_over_directions_N_per_m": -0.3, "outer_atoms_move_out_from_slab_middle_A": {"Ag": -0.49}}, "ground_state": {"method": "r²SCAN", "program": "dft", "energy_above_hull_meV_per_atom": 0, "magnetic_order": "none"}, "notes_on_the_results": {"notes": ["Relaxing moves Ag atoms by up to 1.4 Å, so the values are of a face that has rearranged, and may no longer end as it was cut.", "Another cut of this face gives 0.45 J/m².", "The remaining notes are on the crystal's structure and ground state.", "The crystal's relaxation moved far from the starting structure."]}, "run_times": {"this_property": ["The learned potential PET-OMat, first guess at the structure, which DFT may not use (22 atoms): 18 s on 4 vCPUs (AMD EPYC).", "The learned potential PET-OMat, screening and relaxations of candidate slabs, 4 runs: from 3.7 min (at most 128 atoms, 1 face) to 21 min (at most 128 atoms, 15 faces) on 16 vCPUs, summing to 38 min.", "r²SCAN relaxation in a fixed cell (44 atoms, 9 k-points, cell with vacuum, 7 steps): 2.3 min on 4 vCPUs (Intel Xeon Platinum 8488C).", "r²SCAN single point, 3 runs: from 12 s (22 atoms, 48 k-points) to 48 s (44 atoms, 12 k-points, cell with vacuum) on 4 vCPUs, summing to 78 s.", "r²SCAN relaxation in a fixed cell, 7 runs (cell with vacuum): from 23 s (44 atoms, 9 k-points, 8 steps) to 59 s (66 atoms, 9 k-points, 9 steps) on 16 vCPUs (AMD EPYC), summing to 4.4 min.", "r²SCAN single point, 7 runs (cell with vacuum): from 17 s (44 atoms, 9 k-points) to 37 s (66 atoms, 12 k-points) on 16 vCPUs (AMD EPYC), summing to 3.0 min.", "r²SCAN single point, 5 runs: from 17 s (22 atoms, 45 k-points) to 33 s (44 atoms, 4 k-points, cell with vacuum) on 4 vCPUs (AMD EPYC), summing to 2.3 min.", "r²SCAN single point with band energies, 4 runs (66 atoms, bands at 20 k-points, cell with vacuum): from 40 s (9 k-points) to 58 s (12 k-points) on 16 vCPUs (AMD EPYC), summing to 3.5 min.", "r²SCAN single point with band energies, 2 runs (22 atoms, bands at 1 k-point): 15 s (30 k-points) and 17 s (36 k-points) on 4 vCPUs (AMD EPYC).", "HSE06 single point with band energies (22 atoms, 36 k-points, bands at 1 k-point): 48 s on 16 vCPUs (AMD EPYC).", "HSE06 single point, 4 runs (44 atoms, 4 k-points, cell with vacuum): 49 to 57 s each on 16 vCPUs (AMD EPYC), summing to 3.5 min.", "Together these used 15 vCPU-hours.", "These runs were for 4 cuts of its faces together."]}}